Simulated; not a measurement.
{"formula": "Zr6ZnIn", "space_group": "Pm-3", "property": "orbital make-up of the electronic states", "method": {"name": "r²SCAN, with Löwdin's projections of the states", "program": "our DFT code", "known_error": "In our tests on 61 crystals, our DFT code and VASP agreed within 0.05 eV on a centre and 1 point on a share nine times in ten, but another choice of orbitals often changes a share by 10 to 60% of itself, and typically moves a centre by 0.1 eV, or by 0.3 for an early metal's d and 0.7 for a metal's p."}, "notes": ["Our DFT code projects the states on free atoms' orbitals, made orthogonal by Löwdin's method, and our own script averages over energy, so counts and shares are approximate.", "A shell's centre is the mean energy of the middle 80% of its filled states, over all its element's atoms, and its marks are the means around their 10% and 90% points. Its count includes its share of the bonds, so a formally empty shell has one too.", "In our tests against measurement (in arXiv:1505.05245 and arXiv:2007.11150), r²SCAN put the d states of Zn and Cd 1.6 to 3.2 eV too high.", "Energies are from the Fermi level, and states are counted down to −17 eV. A shell may have gaps between its marks, so its centre is a mean and needn't be a level. Weight in a distant band can pull a mark far out, and the centre too.", "Densities of states are of both spins, and are converged to about 5%, except beside narrow peaks and in dips. Those at the Fermi level are averaged over about 0.1 eV, so beside a steep edge they take in its tail.", "The rest of the states lies in shells that aren't named, such as most elements' outer s, or in no orbital, as between the atoms. Most metals' empty p shells aren't projected on, so their neighbours' counts and shares take in part of that weight.", "These states are calculated without spin–orbit coupling, which would split In 5p."], "caution": "The crystal's structure or ground state is in some doubt; see the notes after the results.", "structure": {"cell": {"a": 5.569}, "sites": [["Zr", "6f", 0.2464, 0, 0.5], ["Zn", "1a", 0, 0, 0], ["In", "1b", 0.5, 0.5, 0.5]], "relaxed_in": "r²SCAN", "starting_structure": "a guess, made by putting other elements into a known structure and scaling its cell"}, "values": {"filled_shells": {"Zr 4d": {"electrons_per_atom": 3.2, "centre_eV": -1.4, "lower_mark_eV": -3.4, "upper_mark_eV": -0.4}, "Zn 3d": {"electrons_per_atom": 9.9, "centre_eV": -6.93, "lower_mark_eV": -7.0, "upper_mark_eV": -6.9}, "In 5s": {"electrons_per_atom": 1.1, "centre_eV": -6.4, "lower_mark_eV": -7.0, "upper_mark_eV": -4.0}, "In 5p": {"electrons_per_atom": 2.5, "centre_eV": -2.39, "lower_mark_eV": -3.7, "upper_mark_eV": -0.9}}, "states_at_the_fermi_level_per_eV_per_atom": 0.38, "mean_states_per_eV_per_atom_in_ranges_from_the_fermi_level": {"−1.5 to 0 eV": 1.13, "−0.3 to 0 eV": 0.57, "0 to 0.3 eV": 1.02, "0 to 1.5 eV": 0.97}, "shares_at_the_fermi_level_percent": {"Zr 4d": 82, "In 5p": 4, "In 5s": 1, "the rest": 13}, "states_at_the_fermi_level_per_eV_per_atom_of_its_element": {"Zr 4d": 0.41, "Zn 3d": 0.008, "In 5s": 0.028, "In 5p": 0.11}}, "ground_state": {"method": "r²SCAN", "program": "our DFT code", "energy_above_hull_meV_per_atom": 28, "magnetic_order": "none"}, "notes_on_the_results": {"notes": ["Within 1.5 eV of the Fermi level the density of states, per eV and atom and averaged over about 0.1 eV, is highest (1.92) at +0.75 eV. It stays above half of that from +0.18 to +0.93 eV. Within 1.5 eV of the Fermi level it is lowest (0.26) at +1.35 eV.", "The remaining notes are on the crystal's structure and ground state.", "Another structure of this formula, one from Alexandria in space group P4/mmm, lies 11 meV per atom below the crystal."]}, "run_times": {"this_property": ["Our DFT code, r²SCAN single point with density of states (8 atoms, 7×7×7 k-mesh, 12×12×12 k-mesh for the density of states): 64 s on 4 vCPUs (Intel Xeon)."]}}